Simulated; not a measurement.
{"formula": "Ba2PtGa3", "space_group": "Pmm2", "property": "Bader charges", "method": {"name": "r²SCAN, with Bader's analysis of the density", "program": "our DFT code", "known_error": "In our tests on over 100 crystals, our DFT code's and VASP's mean charges of an element differed by 0.01 e in the median, and by about 0.3 e at most, in perchlorates, where our DFT code's match a calculation with all the electrons."}, "notes": ["Sites are numbered by element in the order of the structure's list, and are given only where an element's atoms differ by 0.05 e or more.", "A Bader charge is not an oxidation state: in a salt it's usually smaller, and in an alloy it also counts how the atoms share the space.", "Our own script averages the atoms' charges, and gives any maximum of the density on a bond between two like atoms of a non-metal or metalloid to those atoms.", "Electrons between the atoms, as in an electride, count as an atom's unless the density has a maximum there.", "The values leave out spin–orbit coupling."], "caution": "The crystal's structure or ground state is in some doubt; see the notes after the results.", "structure": {"cell": {"a": 4.386, "b": 4.939, "c": 7.665}, "sites": [["Ba", "1a", 0, 0, 0], ["Ba", "1c", 0.5, 0, 0.483], ["Pt", "1b", 0, 0.5, 0.3239], ["Ga", "1b", 0, 0.5, 0.6553], ["Ga", "1d", 0.5, 0.5, 0.1593], ["Ga", "1d", 0.5, 0.5, 0.821]], "relaxed_in": "r²SCAN", "starting_structure": "a calculated one from the Alexandria database"}, "values": {"mean_charges_e": {"Ba": 1.25, "Pt": -1.34, "Ga": -0.39}, "charges_of_unlike_sites_e": {"Ga1": -0.37, "Ga2": -0.14, "Ga3": -0.64}, "mean_basin_volumes_Å3": {"Ba": 28.5, "Pt": 32.0, "Ga": 25.7}}, "ground_state": {"method": "r²SCAN", "program": "our DFT code", "energy_above_hull_meV_per_atom": 70, "magnetic_order": "antiferromagnetic"}, "notes_on_the_results": {"notes": ["The remaining notes are on the crystal's structure and ground state.", "Only some starts reach its moments, and DFT often gives such a metal moments that the real one lacks, so this one's may not be real."]}, "run_times": {"this_property": ["Our DFT code, r²SCAN single point with Bader charges, 2 runs (12 atoms, 288 k-points, spin-polarised): 66 to 92 s each on 16 vCPUs (AMD EPYC)."]}}